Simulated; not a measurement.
{"material": "amorphous Si₅₉Al₄₁ oxynitride with 39% N", "family": "silicate, aluminate and oxynitride glasses", "design": {"Al": 41, "Mg": 0, "Sr": 0, "La": 0, "Y": 0, "Sc": 0, "Ta": 0, "Ti": 0, "nitrogen": 39}, "nominal_atomic_percent": {"Si": 23.58, "Al": 16.39, "O": 36.62, "N": 23.41}, "method": "A learned potential (a NEP fitted to r²SCAN) cooled 16 melts of about 399 atoms from 3907 K at 7 K/ps in LAMMPS. Anions were kept from pairing in the melts, and any percentage of N in the name is of the anions. The densities and neighbours are the potential's, at 300 K, over the 16 that stayed amorphous. The mean coordination counts the anions around a cation, which lie within 2.4 Å of Al and 2.1 Å of Si, or 0.1 Å more for nitrogen. The neighbours are counted in the same way. The rest are means over small cells, which the potential quenched faster. r²SCAN in the DFT code relaxed the atoms without spin, in a cell whose volume the potential had set, and HSE06 was run on the result. A gap lies between a cell's highest filled and lowest empty levels at Γ, so tail and defect states count. The formation energy is from the elements' crystals and O₂ and N₂ molecules, with no correction. The quench is many orders of magnitude faster than any real melt's, and the glass has no hydrogen or pores, so a deposited film may be denser or lighter. This composition may crystallise, unmix or lose nitrogen when it is really melted.", "check_against_measurements": {"summary": "This method's density was compared with 56 measurements on bulk silicate, aluminate and oxynitride glasses, of which 23 were new after the potential's last refit. It was 4% low on average and 11% low at worst, in the only glass with Ta, and a change between two glasses was off by 3.7% (root mean square). Only one glass had Ti, and every one with nitrogen also had Mg, Sr, Sc, Y or La. The number density is the same quantity over the known mean mass, so it has the same errors. No deposited film was compared, and nor was any gap, formation energy or coordination number.", "properties": {"density": {"bar": "met", "least_change_taken_as_resolved": "8%"}, "number density": {"bar": "met", "least_change_taken_as_resolved": "8%"}}}, "density_g_per_cm3": {"mean": 2.79, "standard_error": 0.009}, "atoms_per_nm3": {"mean": 83.259, "standard_error": 0.257}, "mean_coordination": {"mean": 4.114, "standard_error": 0.005}, "formation_energy_ev_per_atom": {"mean": -2.179, "standard_error": 0.013}, "r2scan_gap_ev": {"mean": 3.296, "standard_error": 0.091}, "hse06_gap_ev": {"mean": 4.212, "standard_error": 0.102}, "each_glass_density_g_per_cm3": [2.758, 2.745, 2.771, 2.836, 2.781, 2.823, 2.75, 2.859, 2.762, 2.799, 2.771, 2.796, 2.789, 2.816, 2.83, 2.757], "neighbours": {"Al": {"O": {"number": 2.761, "distance_angstrom": 1.839}, "N": {"number": 1.511, "distance_angstrom": 1.899}}, "Si": {"O": {"number": 1.922, "distance_angstrom": 1.655}, "N": {"number": 2.083, "distance_angstrom": 1.729}}}, "small_cells": {"asked": 6, "relaxed": 6, "with_hse06": 6, "whose_relaxation_ended_early": 0, "with_crystalline_order": 0}, "run_times": ["a learned potential's quench at 7 K/ps in LAMMPS, 4 melts to a run, 4 runs (398 to 400 atoms): 4,247 to 4,650 s each on 4 vCPUs (AMD EPYC).", "a learned potential's quench of 6 small cells in LAMMPS (80 atoms): 249 s on 4 vCPUs (AMD EPYC).", "r²SCAN relaxation, 6 runs (80 atoms): 14 to 29 s each on 16 vCPUs (AMD EPYC, Intel Xeon).", "r²SCAN single point, 6 runs (80 atoms): 6 to 13 s each on 16 vCPUs (Intel Xeon).", "HSE06 single point, 6 runs (80 atoms): 20 to 26 s each on 16 vCPUs (Intel Xeon)."]}